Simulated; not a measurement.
{"formula": "Y3FeB7", "space_group": "Cmcm", "property": "relaxed structure and formation energy", "method": {"name": "r²SCAN", "program": "dft", "known_error": "On magnetic metals in our tests, it missed measured formation enthalpies by 0.08 eV per atom and volumes by 2% on average."}, "notes": ["A learned potential took the relaxation's first steps, and DFT finished it. No distortion of lower symmetry was looked for, except any that an order of spins or orbitals brings, so the crystal may be unstable against one.", "The hull is built from a list of measured and predicted phases of these elements, in the same method. Most of those were relaxed by a learned potential and then loosely by DFT, which in a few left the potential's cell as it was.", "In our tests the cohesive energies of 22 transition metals missed by 0.4 eV per atom on average, and a compound carries its elements' errors in proportion.", "The states at the Fermi level are averaged over about 0.1 eV.", "A label such as Y1 counts that element's sites, in the structure's order.", "Our list of phases has no other structure of this formula, so none was compared.", "r²SCAN puts the magnetic metals Cr, Fe and Co too low in energy beside many of their compounds, so one that has been made can seem unstable, most of all where that element is among its competing phases. In our tests, the formation energies of CoSb, Co₂P, Zr₂Co, HfCo₂, FeGe, FeSi and Cr₃Si lay about 0.1 to 0.2 eV per atom above measured ones, but those of Pt's alloys with Cr or Fe (CrPt₃, FePt, FePt₃ and Fe₃Pt) lay about as far below."], "caution": "Some of these results are doubtful; see the notes after them.", "values": {"formation_energy_eV_per_atom": -0.601, "energy_above_hull_meV_per_atom": 0, "cohesive_energy_eV_per_atom": 6.09, "band_gap_eV": 0.0, "states_at_fermi_level_per_eV_per_atom": 0.18, "unenhanced_sommerfeld_coefficient_mJ_per_K2_per_mol_of_atoms": 0.42, "density_g_per_cm3": 5.3, "volume_Å3_per_atom": 11.35, "magnetic_order": "ferromagnetic", "kind_of_order_is_decided_in_this_method": false, "net_moment_μB_per_formula_unit": 0.58, "dimensions_of_bonding": 3, "is_polar": false, "nearest_neighbours_Å": {"B–B": 1.7, "Fe–B": 2.26, "Y–B": 2.61}, "neighbours": {"Y1": "10 B (4 at 2.62, 4 at 2.66 and 2 at 2.67 Å), 1 Fe at 2.96 Å and 8 Y (2 at 3.41, 4 at 3.43 and 2 at 3.62 Å) [1 more B at 3.42 Å]", "Y2": "11 B at 2.61 to 2.71 Å, 2 Fe at 2.99 and 3.06 Å and 7 Y at 3.41 to 3.62 Å", "Fe": "10 B at 2.26 Å and 5 Y (1 at 2.96, 2 at 2.99 and 2 at 3.06 Å)", "B1": "2 B at 1.70 Å (111° apart), 2 Fe at 2.26 Å and 4 Y at 2.66 Å", "B2": "3 B (1 at 1.90 and 2 at 1.95 Å) and 6 Y (3 at 2.66, 1 at 2.67 and 2 at 2.71 Å)", "B3": "3 B (1 at 1.76, 1 at 1.80 and 1 at 1.90 Å), 2 Fe at 2.26 Å and 4 Y (2 at 2.62 and 2 at 2.65 Å)", "B4": "3 B (1 at 1.70, 1 at 1.76 and 1 at 1.99 Å, the nearest two 108° apart), 2 Fe at 2.26 Å and 4 Y (2 at 2.61 and 2 at 2.65 Å)"}, "shortest_distances_of_other_pairs_Å": {"Fe–Fe": 3.41}, "lowest_mixture_of_other_formulas": [{"formula": "Y2B5", "space_group": "P2_1/c", "share_of_atoms": 0.891, "formation_energy_eV_per_atom": -0.668, "structure_is_by_analogy": true}, {"formula": "Y6Fe23", "space_group": "Fm-3m", "share_of_atoms": 0.088, "formation_energy_eV_per_atom": -0.017, "structure_is_from": "the Materials Project"}, {"formula": "Fe", "share_of_atoms": 0.021}], "energy_above_that_mixture_meV_per_atom": -4}, "measured": ["Measured: volume 11.59 Å³/atom (diffraction)."], "structure": {"cell": {"a": 3.412, "b": 15.721, "c": 9.311}, "sites": [["Y", "4c", 0, 0.243, 0.25], ["Y", "8f", 0, 0.1047, 0.5603], ["Fe", "4c", 0, 0.0545, 0.25], ["B", "4c", 0, 0.4604, 0.25], ["B", "8f", 0, 0.2728, 0.5326], ["B", "8f", 0, 0.3703, 0.6536], ["B", "8f", 0, 0.478, 0.5999]], "relaxed_in": "r²SCAN", "before_relaxation": {"source": "a calculated one from the Materials Project", "space_group": "Cmcm", "cell": {"a": 3.413, "b": 15.727, "c": 9.307}, "sites": [["Y", "4c", 0, 0.2427, 0.25], ["Y", "8f", 0, 0.1047, 0.5604], ["Fe", "4c", 0, 0.0544, 0.25], ["B", "4c", 0, 0.4605, 0.25], ["B", "8f", 0, 0.2728, 0.5327], ["B", "8f", 0, 0.3705, 0.6536], ["B", "8f", 0, 0.4781, 0.5995]]}}, "notes_on_the_results": {"notes": ["The formation energy is relative to hcp Y (ferromagnetic in r²SCAN, unlike the real metal; the moments lower it by about 40 meV per atom), ferromagnetic bcc Fe and α-rhombohedral B.", "The relaxed crystal is itself among the listed phases, one from the Materials Project, and the Materials Project or the COD lists a sample in its space group.", "The magnetic order is undecided, since the lowest states are too close to rank with confidence. DFT often gives a metal weak moments that the real one lacks, so this one's may not be real."]}, "run_times": {"relaxation_and_ground_state": ["The learned potential PET-OMat, first guess at the structure, which DFT may not use (22 atoms): 5 s on 4 vCPUs (AMD EPYC).", "r²SCAN single point (22 atoms, 40 k-points, spin-polarised): 26 s on 4 vCPUs (AMD EPYC).", "r²SCAN single point, 22 runs: from 10 s (22 atoms, 240 k-points, light settings) to 4.6 min (22 atoms, 160 k-points, spin-polarised, light settings) on 16 vCPUs, summing to 32 min.", "r²SCAN relaxation, 3 runs (22 atoms, spin-polarised): from 2.1 min to 3.4 min (both of those: 144 k-points, 8 steps) on 16 vCPUs, summing to 8.7 min.", "r²SCAN single point with band energies (22 atoms, 432 k-points, bands at 181 k-points, spin-polarised): 64 s on 16 vCPUs (AMD EPYC).", "Together these used 11 vCPU-hours."]}}